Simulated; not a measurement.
{"formula": "CuFeS2", "space_group": "I-42d", "property": "the paramagnet's gap, local moment and mass enhancement, from its frontier d bands alone", "method": {"name": "DMFT on the frontier bands, starting from the crystal as relaxed in r²SCAN", "program": "w2dynamics 1.1.5; Quantum ESPRESSO 7.5; our DFT code; TRIQS 4.0.2", "settings": {"bands": "r2scan", "kelvin": 600}, "run_in": "r²SCAN+DMFT on the frontier bands at 600 K", "by_quantity": ["band gap, Sommerfeld coefficient: r²SCAN+DMFT on the frontier bands at 600 K, paramagnetic"], "in_general": "Dynamical mean-field theory, by quantum Monte Carlo without magnetic order, on only the r²SCAN d bands at the Fermi level, which must stand apart. U and J come from the constrained RPA, raised by 15% (PBEsol's by 30%) where only some d orbitals count. Only density–density terms are kept. Correlations between atoms, spin–orbit coupling and other bands, which may narrow a gap, are left out. Quantum ESPRESSO gives the bands, our DFT code U and J, w2dynamics the impurity's solution, and TRIQS the lattice sums. Our own scripts choose the bands, run the loop, fit the self-energy, and derive gaps, masses and γ.", "caveats": ["Whether and by how much the calculated U and J are raised was chosen here to suit measured gaps and heat capacities, perhaps including this crystal's."]}, "values": {"paramagnet's_state_by_DMFT_on_the_frontier_bands_(insulator_semimetal_bad_metal_damped_metal_or_Fermi_liquid)": "damped metal", "paramagnet's_gap_by_DMFT_on_the_frontier_bands_in_eV": 0, "gap_clear_of_the_other_bands_in_DMFT_on_the_frontier_bands": null, "mass_enhancement_by_DMFT_on_the_frontier_bands": 1.9, "electronic_heat_capacity_coefficient_γ_by_DMFT_on_the_frontier_bands_per_formula_unit_in_mJ/(mol_K²)": 16.7, "paramagnet's_lasting_local_moment_along_one_axis_by_DMFT_on_the_frontier_bands_in_μB": 1.4, "instantaneous_local_moment_along_one_axis_by_DMFT_on_the_frontier_bands_in_μB": 2.23}, "structure": {"cell": {"a": 5.262, "c": 10.398}, "sites": [["Cu", "4a", 0, 0, 0], ["Fe", "4b", 0, 0, 0.5], ["S", "8d", 0.2548, 0.25, 0.125]], "relaxed_in": "r²SCAN", "starting_structure": "a measured one from the Crystallography Open Database"}, "notes_on_the_results": {"notes": ["DMFT of the paramagnet at 600 K, by w2dynamics and TRIQS on Fe's d bands alone, which in Quantum ESPRESSO's r²SCAN (with PBEsol's pseudopotentials) without spin are 3.36 eV wide and hold 5 electrons in five orbitals on each Fe. The constrained RPA, by our DFT code, gives U = 1.9 and J = 0.29 eV. Without spin, r²SCAN split the d orbitals of the high-spin salts Li₆MnCl₈, MnPS₃ and CoCl₂ about twice as far as PBEsol did. With five electrons that lowers the cost of moving one, and can give a false low spin.", "The paramagnet has no gap. Within a few kT of the Fermi level it has 0.88 states per eV per atom, against 0.89 in the bands. Its quasiparticles are 1.9 times as heavy as band electrons. Without that mass, but shifted by the self-energy, their bands would have 0.92 states per eV per atom at the Fermi level itself, or 3.7 per formula unit, so γ is 16.7 mJ/(mol K²). The quasiparticles are short-lived at 600 K, which makes it a damped metal, and the mass and γ rough. Their scattering rate is 1.0 kT. Extrapolated to zero frequency, −Im Σ keeps 67% of its value at the first Matsubara frequency. They count as short-lived beyond 50%, if that rate is also over 0.5 kT.", "The number of electrons on each Fe fluctuates by ±0.88. Electrons in each orbital, lowest level first, with its mass enhancement (x lies along a, and z at right angles to a and b): e (dx²−y²) 1.56 (1.8); e (dz²) 1.53 (2.0); t₂ (dxy) 0.64 (1.9); t₂ (dxz and dyz) 0.63 (1.9) × 2. The bands have 1.59, 1.63, 0.57 and 0.60.", "Its moment is 2.23 μB at any instant, as a root mean square along one axis, and 1.44 μB of that lasts rather than being screened. The states peak at roughly +0.0 eV from the Fermi level."]}, "run_times": {"this_calculation": ["Quantum ESPRESSO, r²SCAN ground state and orbital-projected bands (8 atoms): 3.6 min on 16 vCPUs (AMD EPYC)."]}}